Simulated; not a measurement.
{"formula": "Mg3In4Ga", "space_group": "I4/mmm", "property": "optical response and colour of a metal", "method": {"name": "r²SCAN", "program": "dft", "known_error": "In our tests on 21 metals, its reflectance near 633 nm missed the measured one by 4 percentage points in the median, but by 19 to 28 in copper, TiN and AuAl₂, and in an earlier test by 38 in VN."}, "notes": ["The spectrum is that of independent particles, without local fields or spin–orbit coupling. The free electrons' damping isn't calculated, but taken as 0.1 eV. The transitions between bands are smeared by 0.1 eV, and their lifetimes, which would smooth peaks and dips, are left out.", "A reflectance is a flat surface's at normal incidence, and the colour is that of its mirror reflection in daylight. They and ε are means over polarisations. The film is free-standing and has that mean ε, and the sunlight is AM1.5G. The sphere is far smaller than the wavelength, and a value for a range is a mean over photon energy.", "The lowest plasmon is taken as the first energy at which ε₁ rises through zero with an ε₂ under 2, or under 5 if that zero is sharp. The strongest peak of energy loss can lie far higher. Over 8 eV ε₁ often grazes zero, so the plasmon can be many eV wide, and another zero could have counted. Its energy hasn't been tested against measurement."], "structure": {"cell": {"a": 4.528, "c": 17.592}, "sites": [["Mg", "2a", 0, 0, 0], ["Mg", "4e", 0, 0, 0.2488], ["In", "8g", 0, 0.5, 0.1251], ["Ga", "2b", 0, 0, 0.5]], "relaxed_in": "r²SCAN", "starting_structure": "a calculated one from the Alexandria database"}, "values": {"unscreened_plasma_energy_of_free_electrons_eV": 7.7, "least_unscreened_plasma_energy_over_polarisations_eV": 6.37, "polarisation_of_plasmon_and_onset": "across c", "lowest_plasmon_eV": 11.7, "interband_onset_eV": null, "reflectance_percent": {"450 nm": 87, "550 nm": 88, "633 nm": 87, "650 nm": 87}, "permittivity_at_633_nm": {"ε1": -38, "ε2": 20}, "interband_ε2": {"0.5 eV": 165, "0.75 eV": 96, "1 eV": 79, "1.25 eV": 52, "1.5 eV": 37, "2 eV": 18, "3 eV": 5.5, "5 eV": 1.2}, "plasmonic_quality_−ε1/ε2_at_633_nm": 2.0, "colour_CIELAB": {"L*": 95, "a*": 0, "b*": 0, "C*": 0}, "sunlight_absorbed_by_an_opaque_piece_percent": 12, "daylight_through_a_10_nm_film_percent": 14, "width_of_hyperbolic_range_eV": 0.0, "absorption_of_a_small_sphere_in_water_um2_per_um3": {"400 to 700 nm": 4.5, "700 to 1350 nm": 1.2}, "mean_interband_ε2_from_800_to_2500_nm": 77}, "ground_state": {"method": "r²SCAN", "program": "dft", "energy_above_hull_meV_per_atom": 51, "magnetic_order": "none"}, "notes_on_the_results": {"notes": ["The free electrons' plasma energy is 7.70 eV (8.3 across c and 6.4 along c). The plasmon is given for light polarised across c, where the crystal conducts best. With the transitions between bands, the lowest plasmon lies at 11.70 eV, where that polarisation's ε₁ rises through zero and ε₂, with the free electrons' part, is 0.07.", "For light polarised across c, the ε₂ of the transitions between bands is already over 1 at 0.3 eV, the lowest energy that is looked at, so no onset is given. A clear window, in which it stays under 1 just above the plasmon, is looked for only where the plasmon lies under 5 eV.", "At 633 nm, depending on the polarisation, it reflects 89% across c and 82% along c, a contrast of 7 points.", "The absorption of a small sphere of it in water has no strong, clear peak between 0.5 and 5 eV, but rises to 83 μm² per μm³ by 5 eV. The sphere's plasmon needs ε₁ near −3.5 and a small ε₂.", "The remaining notes are on the crystal's structure and ground state.", "The crystal's relaxation began in space group C2/m with 8 atoms in the primitive cell, and ended within 0.03 Å of the higher symmetry of space group I4/mmm."]}, "run_times": {"this_property": ["r²SCAN single point with independent-particle optics (8 atoms, 320 k-points, 160-point k-mesh for the optics, 102 bands, k·p interpolation between the k-points): 2.3 min on 4 vCPUs (AMD EPYC)."]}}